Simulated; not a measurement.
{"formula": "Ta3VMn2", "space_group": "P4/mmm", "property": "magnetic ground state among collinear orders", "method": {"name": "r²SCAN", "program": "dft", "known_error": "On metals of V to Ni other than oxides and halides in our tests, it told rightly whether a magnet has a net moment or is an antiferromagnet in 82 of 96, made strong magnets' net moments 14% too large on average, and gave moments to 13 of 22 that have no magnetic order. Its competing phases and elements may have used any of our builds. Put on one zero, their energies agreed within 0.13 meV per atom in nine of ten, but about one magnetic run in fifty ended in another state."}, "notes": ["The moments are spins alone, and a site's is that within a sphere whose radius is about 0.4 of its atom's shortest bond.", "The values with spin–orbit coupling rest on a further run, with no atom moved and the spins started along c. All the others leave it out.", "Plain r²SCAN's moments in the antiferromagnetic metals that we tested were about right where the measured ones are large, but 1 to 2 μB too high where those are about 2 μB or less. Plain r²SCAN also gives moments, small or large, to many metals that have no magnetic order."], "caution": "Some of these results are doubtful; see the notes after them.", "structure": {"cell": {"a": 3.064, "c": 9.363}, "sites": [["Ta", "1a", 0, 0, 0], ["Ta", "2g", 0, 0, 0.3238], ["V", "1d", 0.5, 0.5, 0.5], ["Mn", "2h", 0.5, 0.5, 0.1617]], "relaxed_in": "r²SCAN", "starting_structure": "a calculated one from the Alexandria database"}, "values": {"magnetic_order": "antiferromagnetic", "kind_of_order_is_decided_in_this_method": true, "net_moment_μB_per_formula_unit": 0.0, "site_moments_μB": {"V": [0.59, -0.59]}, "with_spin_orbit": {"sizes_of_spin_moments_μB": {"V": 0.65}}, "without_it_on_the_same_k_points": {"sizes_of_spin_moments_μB": {"V": 0.58}}, "list_of_orders": [{"order": "parallel spins (0.2 μB on V)", "energy_meV_per_magnetic_atom": -3.9}, {"order": "the ground state's order (spins opposed in all of the V–V pairs at 3.06 Å and all at 9.35 Å)", "energy_meV_per_magnetic_atom": -3.0}, {"order": "spins opposed in none of the V–V pairs at 3.06 Å and all at 9.35 Å (0.2 μB on V)", "energy_meV_per_magnetic_atom": -2.8}, {"order": "no moments", "energy_meV_per_magnetic_atom": 0}]}, "ground_state": {"method": "r²SCAN", "program": "dft", "energy_above_hull_meV_per_atom": 52}, "notes_on_the_results": {"notes": ["By their coarse meshes of k-points, the list's energies can be several meV off.", "Spins are opposed in all of the V–V pairs at 3.06 Å and in none at 4.33 Å. The spins form alternating (111) layers, 2.1 Å apart. Only some starts reach its moments, and DFT often gives such a metal moments that the real one lacks, so this one's may not be real.", "This is the lowest state found from 13 collinear starts. The list's distances and energies, per V, are from rougher runs with fewer k-points, on the structure relaxed from parallel spins. With the two compared states relaxed and with the full k-points, this state lies 4.7 meV per V below parallel spins. The list leaves out further states, from +0.4 up."]}}